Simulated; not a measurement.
{"formula": "BAs", "space_group": "F-43m", "property": "the electronic and static permittivities, Born charges and optical vibrations at Γ", "method": {"name": "the dielectric response, starting from the crystal as relaxed in r²SCANh", "program": "our DFT code", "run_in": "r²SCANh", "by_quantity": ["birefringence: r²SCANh, of the electrons alone, at long wavelengths; in size", "refractive index: r²SCANh, of the electrons alone, at long wavelengths"], "in_general": "Perturbation theory gives the electronic permittivity and, except in most magnets, the Born charges. Where it can't take the ground state's functional, another stands in. Harmonic vibrations give the ions' part. Against measurements, r²SCAN's electronic permittivity was typically 5% off (HSE06's 2%), at worst 31% high or 66% low, and the top frequency 3%. Across 120 crystals, r²SCAN's static permittivity was typically 4% off below 20, and 21% above. Our DFT code gives the electrons' response and force constants. A repeat uses VASP. Our own scripts take slopes where runs give only forces or Berry phases, impose symmetry and sum rules, find the modes, and apply Gonze and Lee's formulas.", "caveats": ["Our DFT code calculated the response to a field and the vibrations at Γ by perturbation theory in r²SCANh, for the relaxed crystal. The field's k-mesh was a little too coarse. So the response is corrected by two thirds of the change that r²SCAN shows from that mesh to a converged one, since HSE06's electronic permittivity changed by about that share in our tests."]}, "values": {"electronic_permittivity": 8.95, "static_permittivity": 9.0, "refractive_index": 2.992, "birefringence": 0, "lowest_optical_vibration_at_Γ_in_cm⁻¹": 711, "highest_vibration_at_Γ_without_the_longitudinal_shift_in_cm⁻¹": 711, "highest_vibration_at_Γ_with_the_longitudinal_shift_in_cm⁻¹": 713}, "structure": {"cell": {"a": 4.774}, "sites": [["B", "4a", 0, 0, 0], ["As", "4c", 0.25, 0.25, 0.25]], "relaxed_in": "r²SCANh", "starting_structure": "a measured one from the Crystallography Open Database"}, "notes_on_the_results": {"notes": ["Our DFT code calculated the response to a field and the vibrations at Γ by perturbation theory in r²SCANh, for the relaxed crystal. The field's k-mesh was a little too coarse. So the response is corrected by two thirds of the change that r²SCAN shows from that mesh to a converged one, since HSE06's electronic permittivity changed by about that share in our tests. Uncorrected, its mean is 8.75.", "Electronic permittivity ε∞, with the ions held: 8.95. Well below the gap and above the vibrations, the mean gives a refractive index of 2.992.", "Born charges in e, as means over directions: B −0.38, As +0.38.", "Static permittivity, with the ions free and the cell held: 9.01. The ions' part comes from the vibration at 711 cm⁻¹, whose kinetic energy is 87% B and 13% As.", "Optical vibrations at Γ, without the longitudinal shift, in cm⁻¹: 711* (×3). Those marked * are infrared-active. With the field that a long polar wave brings, the highest frequency in any direction is 713 cm⁻¹."]}, "run_times": {"this_calculation": ["Our DFT code, r²SCANh DFPT Γ-point phonons with their ground state (2 atoms, 7×7×7 k-mesh): 62 s on 16 vCPUs (Intel Xeon).", "Our DFT code, r²SCANh single point (2 atoms, 5×5×5 k-mesh): 2 s on 16 vCPUs (Intel Xeon).", "Our DFT code, r²SCANh DFPT permittivity and Born charges with their ground state, 2 runs (2 atoms): 4 s (5×5×5 k-mesh) and 25 s (7×7×7 k-mesh) on 16 vCPUs (Intel Xeon).", "Our DFT code, r²SCAN DFPT permittivity and Born charges with their ground state, 2 runs (2 atoms, 7×7×7 k-mesh): 5 s and 18 s (8×8×8 k-mesh for the field's response in a reduced basis) on 4 vCPUs (Intel Xeon).", "Together these used 26 vCPU-minutes."]}}